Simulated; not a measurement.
{"formula": "Sr2IrO4", "space_group": "I4/mmm", "property": "magnetic ground state among collinear orders", "method": {"name": "r²SCAN", "program": "The DFT code, and the DFT code for spin–orbit coupling, in r²SCAN's locally collinear form", "known_error": "On oxides and halides that come out as metals without a U in our tests, it told rightly whether a magnet has a net moment or is an antiferromagnet in 25 of 44, and gave moments to 32 of 38 that have no magnetic order."}, "notes": ["The moments are spins alone, and a site's is that within a sphere whose radius is about 0.4 of its atom's shortest bond. That holds only a third to three quarters of a 4d or 5d ion's spin.", "A label such as O1 counts that element's sites, in the structure's order.", "The values with spin–orbit coupling rest on a further run, with no atom moved and the spins started along c. All the others leave it out.", "A real form can lie above another if it is made at high pressure or temperature. DFT can also misrank two forms, as r²SCAN puts rutile above anatase, and hcp Co above bcc.", "Without a U, r²SCAN can turn an insulating oxide or halide with moments into a metal.", "The magnetic orders were compared without spin–orbit coupling, which is strong on Ir, and can change which is lowest.", "r²SCAN can give a metal moments that are too large, or that the real one lacks, and can choose the wrong order."], "caution": "Some of these results are doubtful; see the notes after them.", "values": {"magnetic_order": "ferromagnetic", "kind_of_order_is_decided_in_this_method": false, "net_moment_μB_per_formula_unit": 0.91, "magnetisation_T": 0.11, "site_moments_μB": {"Ir": 0.42, "O1": 0.13}, "spin_polarisation_at_fermi_level_percent": -64, "with_spin_orbit": {"sizes_of_spin_moments_μB": {"Ir": 0.18}, "net_spin_moment_μB_per_formula_unit": 0.39}, "without_it_on_the_same_k_points": {"sizes_of_spin_moments_μB": {"Ir": 0.42}, "net_spin_moment_μB_per_formula_unit": 0.91}, "list_of_orders": [{"order": "parallel spins", "energy_meV_per_magnetic_atom": 0}, {"order": "spins opposed in none of the Ir–Ir pairs at 3.91 Å and all at 6.91 Å", "energy_meV_per_magnetic_atom": 0.5}, {"order": "spins opposed in 1/4 of the Ir–Ir pairs at 3.91 Å and 1/4 at 6.91 Å (0.3 μB on Ir)", "energy_meV_per_magnetic_atom": 14.1}, {"order": "spins opposed in half of the Ir–Ir pairs at 3.91 Å and half at 6.91 Å (0.2 μB on Ir)", "energy_meV_per_magnetic_atom": 24}]}, "measured": ["Measured on Sr2IrO4 (single-layer Ruddlesden-Popper, tetragonal, I41/acd): ordered moment 0.29 μB (for Ir, neutron powder diffraction).", "Measured on Sr2IrO4 (I41/acd): ordered moment 0.3 μB (for Ir).", "Measured on Sr2IrO4 (tetragonal layered perovskite, I41/acd): ordered moment 0.208 μB (single crystal, for Ir, 4 K, single-crystal neutron diffraction).", "Measured on Sr2IrO4 (I41/acd): saturation moment per atom 0.02 μB (weak ferromagnetic net moment from canted spins).", "Measured on Sr2IrO4 (K2NiF4 type): saturation moment per atom 0.02 μB (in a saturating field, weak ferromagnetism of canted antiferromagnet, isothermal magnetisation)."], "structure": {"cell": {"a": 3.911, "c": 12.667}, "sites": [["Sr", "4e", 0, 0, 0.3538], ["Ir", "2a", 0, 0, 0], ["O", "4c", 0, 0.5, 0], ["O", "4e", 0, 0, 0.1626]], "relaxed_in": "r²SCAN", "starting_structure": "a calculated one from the Materials Project"}, "ground_state": {"method": "r²SCAN", "program": "The DFT code, and the DFT code for spin–orbit coupling, in r²SCAN's locally collinear form", "energy_above_hull_meV_per_atom": 26}, "notes_on_the_results": {"notes": ["By their coarse meshes of k-points, the list's energies can be several meV off.", "The polarisation is averaged over about 0.1 eV, and is negative since it favours the minority spin.", "Another structure of this formula, a measured one (COD 1521812) in space group I4_1/acd, lies 19 meV per atom below the crystal.", "The magnetic order is undecided, since the lowest states are too close to rank with confidence. One of them has opposed spins and no net moment, and the values are for another. The pairs that O bridges at over 140° are Ir–O–Ir at 3.91 Å (180°).", "This is the lowest state found from six collinear starts. The list's distances and energies, per Ir, are from rougher runs with fewer k-points, on the structure relaxed from parallel spins. With the full k-points, and relaxed only where that promised a gain, the best other state lies 0.1 meV per Ir higher. The list leaves out the state without moments, which lies at +36.", "The run with the coupling was started afresh, and also from larger moments. The starts ended within 0.1 meV per atom of each other, and the first is given.", "With spin–orbit coupling, Ir's spin density can point many ways within each atom, and r²SCAN has no unique form for that. The run with it takes the locally collinear form, which follows the spin's direction at each point. The gap and Ir's spin can depend strongly on that choice, and on the code. The projected form, which is the DFT code's default and takes only the spin along one axis, tends to give narrower gaps, and the multicollinear form wider ones. None is known to be the most accurate.", "The integral of the spin density's size, whatever its direction, is 0.42 μB per formula unit with the coupling and 0.95 without it."]}}